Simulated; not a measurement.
{"formula": "Sr(OH)Cl", "space_group": "P6_3mc", "property": "Pockels effect", "method": {"name": "r²SCAN perturbation theory for χ⁽²⁾, the Raman tensors, the Born charges and the vibrations at Γ, in a clamped cell at 0 K and at low optical frequency", "program": "The DFT code, with our own scripts for combining those by Veithen, Gonze and Ghosez's formula", "known_error": "In our tests on ten bulk crystals with gaps over 1.5 eV in r²SCAN, a main entry was typically 16% from the measured one and 0.6 to 1.3 times it, but three or four times off against films of AlN and GaN, and other entries were rougher."}, "notes": ["r is in Voigt's notation, with x along a and z along c. Symmetry gives the entries that aren't listed, and all change sign in the inverted crystal.", "Each largest value is over all polarisations of the light and directions of the field. The field's sense, which isn't given, is the one that makes r positive, and its parts' signs follow that.", "A field E changes the refractive index n by −n³rE/2.", "The groups that contain hydrogen are held in one orientation here. In a real crystal such groups often turn or are disordered, which can average their share of the effect away.", "The remaining notes are on the crystal's structure and ground state.", "The gap in r²SCAN is typically 20 to 30% too narrow, by our tests."], "structure": {"cell": {"a": 4.152, "c": 9.944}, "sites": [["Sr", "2b", "1/3", "2/3", 0], ["O", "2a", 0, 0, 0.066], ["H", "2a", 0, 0, 0.1631], ["Cl", "2b", "1/3", "2/3", 0.3124]], "relaxed_in": "r²SCAN", "starting_structure": "a calculated one from the Materials Project"}, "values": {"largest_r_pm_per_V": 2.8, "largest_n3r_pm_per_V": 11.7, "largest_n3r_over_the_permittivity_along_the_field_pm_per_V": 2.12, "of_the_largest_r": {"light_polarised": "along c", "field": "along c", "electrons_part_pm_per_V": 0.73, "ions_part_pm_per_V": 2.07, "clamped_permittivity_along_the_field": 5.52, "vibrations_that_give_most": [{"frequency_cm-1": 176, "part_pm_per_V": 2.29, "kinetic_energy": "63% on Cl and 34% on Sr"}, {"frequency_cm-1": 278, "part_pm_per_V": -0.29, "kinetic_energy": "80% on O and 12% on Cl"}]}, "r_pm_per_V": {"r33": -2.8, "r13": 0.46, "r51": 0.21}, "electrons_parts_pm_per_V": {"r33": -0.73, "r13": -0.12, "r51": -0.12}, "ions_parts_pm_per_V": {"r33": -2.07, "r13": 0.58, "r51": 0.33}, "refractive_indices_for_light_polarised": {"across c": 1.63, "along c": 1.611}}, "ground_state": {"method": "r²SCAN", "program": "dft", "energy_above_hull_meV_per_atom": 0, "magnetic_order": "none"}, "notes_on_the_results": {"notes": ["The electrons' response keeps r²SCAN's own gap, which is about 5.7 eV on its k-mesh, though a mesh can miss the band edges. The cell is clamped, as above its acoustic resonances, so the part that a piezoelectric strain adds is left out.", "The product n³r is largest for about the same light and field as r.", "The ratio of n³r to the clamped permittivity along the field is largest for about the same light and field as r."]}, "run_times": {"this_property": ["r²SCAN DFPT Raman tensors and χ⁽²⁾ with their ground state (8 atoms, 32 k-points, 108-point k-mesh for the density and further k-points of its own for the field's response): 22 s on 16 vCPUs (AMD EPYC).", "r²SCAN DFPT Γ-point phonons, permittivity and Born charges with their ground state (8 atoms, 108 k-points, further k-points of its own for the field's response): 11 s on 16 vCPUs (AMD EPYC).", "Together these used 8.8 vCPU-minutes."]}}